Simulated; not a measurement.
{"formula": "YF3", "space_group": "P6_3/m", "property": "point defect", "of": {"defect": "La on Y's site"}, "method": {"name": "r²SCAN supercell at one k-point, searched from several starting structures in PBEsol, corrected for its size, and set against HSE06's band edges", "program": "VASP 6.6.1, with our DFT code for the band edges and the permittivity, and pydefect 0.10.1 for the correction"}, "notes": ["Charges from +2 to −2 were calculated, in a supercell of 72 atoms whose images lie 10.2 Å apart. There, at one mean-value k-point, away from Γ, VASP relaxed 16 defect structures with PBEsol, and then, with r²SCAN, the best at each charge that the defect held. A relaxation stops, often at its first step in the second functional, once it is predicted to gain under 4 meV more in the first or 8 meV in the second, and that gain is counted. One that runs out of steps may have up to 50 meV left. The size correction (after Kumagai and Oba) uses a static permittivity of 6.4 to 9.0 by axis.", "Where La has a partly filled d or f shell, its levels are less sure, since r²SCAN misplaces such a shell.", "The remaining notes are on the crystal's structure and ground state.", "The gap of a halide in r²SCAN is typically 25 to 35% too narrow, by our tests."], "caution": "Some of these results are doubtful; see the notes after them.", "structure": {"cell": {"a": 5.872, "c": 3.576}, "sites": [["Y", "2c", "1/3", "2/3", 0.25], ["F", "6h", 0.4053, 0.0855, 0.25]], "relaxed_in": "r²SCAN", "starting_structure": "a calculated one from the Open Quantum Materials Database"}, "values": {"host_band_gap_eV": 10.43, "stable_charges": [0, -1], "transition_levels": [{"charges": "0/-1", "above_valence_band_eV": 9.83, "below_conduction_band_eV": 0.6}], "formation_energy_with_fermi_level_at_valence_band_top_eV": {"0": 0.45, "-1": 10.28}, "formation_energy_with_fermi_level_in_mid_gap_eV": 0.45, "growth_for_these_energies": {"favours_the_defect": "most", "chemical_potentials_from_elements_at_0_K_eV": {"La": -0.16, "Y": 0.0}, "in_equilibrium_with": ["solid LaF₃ from the Materials Project"]}, "unpaired_electrons": {"0": 0, "-1": 1}}, "ground_state": {"method": "r²SCAN", "program": "our DFT code", "energy_above_hull_meV_per_atom": 18, "magnetic_order": "none"}, "notes_on_the_results": {"notes": ["Aligned by the mean electrostatic potential, HSE06's valence-band top lies 1.07 eV below r²SCAN's, and its conduction-band bottom 0.45 eV above r²SCAN's, whose gap is 8.91 eV with the supercell's settings. Unless it is said below, a deep level stays put while those edges move, so its depth changes by that edge's shift.", "At a charge of 0, it has 9 F at 2.38 to 2.43 Å, where Y had 9 F at 2.28 to 2.33 Å. At a charge of −1, with one unpaired electron and 89% of the atoms' spin on one Y and one La, it has 9 F at 2.44 to 2.56 Å, where Y had 9 F at 2.28 to 2.33 Å. At a charge of +1 the defect has the localised hole. It is shared by two F, which close from 2.52 to 1.97 Å and hold 56% and 41% of its orbital.", "The following capture's numbers are only for information, and aren't settled, since the energy of one of its two charges isn't. At a charge of +1 the defect can capture an electron from the conduction-band bottom, which frees 8.54 eV. The atoms then move, by 4.7 amu^½ Å in mass-weighted distance, and give 2.73 eV to phonons, so the emission peaks at 5.81 eV. Of that relaxation, 0.52 eV is the correction for the cell's size, mostly for the ions' polarisation beyond it. The motion and its forces are only those within the cell. By the forces that set off that motion, the phonons' mean energy is 51 meV, and so the Huang–Rhys factor is 54. That makes the band 0.87 eV wide at half its height in the cold, and 1.01 eV at 300 K. The two states' parabolas cross 3.1 eV up, which is the classical barrier to capture without light. Any error in HSE06's gap passes into these energies.", "A hole traps itself beside it by 1.90 eV, and in the perfect crystal by 1.77 eV, so the defect hardly binds it, and the energy and levels at a charge of +1 aren't counted.", "These numbers aren't settled, and are only for information. With the Fermi level at the valence-band top, the formation energy came out at −1.44 eV at a charge of +1. A localised carrier's energy is from an orbital of the distorted cell without it, and moves with its band edge from r²SCAN to HSE06. Counted from the valence-band top, the runs put the level (+1/0) at 1.90 eV.", "With the Fermi level at the valence-band top, the formation energy is 21.97 eV at a charge of −2. By these runs that charge is never stable, and in a larger cell the defect may not keep it.", "F₂ is taken as no richer than at 1000 K and 1 bar, and all else is at 0 K. With the Fermi level less than 0.15 eV below the conduction-band bottom its energy is below zero, so it would form until it had pushed the Fermi level back.", "By this method, the last electron at a charge of −1 is bound hardly more deeply, if at all, than one that traps itself in the perfect crystal, which gains 0.99 eV with its self-interaction avoided. So it may belong or pass to the host, and that charge may not be stable. An electron that might trap itself beside it wasn't sought. Only the nearest neighbours are listed, so longer bonds may be left out. HSE06 often makes so wide a gap too narrow, by a few tenths of an eV or, in the widest, by over 2 eV, so levels may lie further from one edge or both than is given, and one just inside the true gap may be missed. The edges' error also passes into the formation energies of charged states, and of those with a shallow or localised carrier.", "The remaining notes are on the crystal's structure and ground state.", "The crystal lies 18 meV per atom above another structure of this formula, a measured one (COD 4124705) in space group Pnma."], "on_the_method": {"known_error": "This sort of defect wasn't checked systematically, but donors' levels deeper than 0.1 eV were 0.4 eV from measured ones on average, and anion vacancies' 0.6 eV; formation energies were 0.5 eV off for Schottky and Frenkel pairs, nearly all in halides, and a like calculation of neutral oxygen vacancies was 0.8 eV off."}}, "run_times": {"this_property": ["Our DFT code, r²SCAN single point (8 atoms, 112 k-points): 5 s on 4 vCPUs (AMD EPYC).", "Our DFT code, HSE06 single point with band energies (8 atoms, 96 k-points, bands at 1 k-point): 14 s on 16 vCPUs (AMD EPYC).", "Our DFT code, r²SCAN single point with band energies (8 atoms, 200 k-points, bands at 4 k-points): 6 s on 4 vCPUs (AMD EPYC).", "Our DFT code, r²SCAN DFPT Γ-point phonons, permittivity and Born charges with their ground state (8 atoms, 112 k-points, further k-points of its own for the field's response): 13 s on 16 vCPUs (AMD EPYC).", "pydefect, finite-size charge corrections, 20 runs: 2 to 5 s each on 4 vCPUs, summing to 62 s.", "Its runs, timed or not, include those on the perfect crystal, and any on an element, but not those behind its hull of competing phases."]}}